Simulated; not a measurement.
{"formula": "BiInCl6", "space_group": "C2", "property": "spin–orbit splittings at the band edges", "method": {"name": "r²SCAN with spin–orbit coupling", "program": "dft", "known_error": "In our tests on 11 semiconductors with no atom heavier than tellurium, r²SCAN's split-off energies were typically 5% under the measured ones (in Carrier and Wei, arXiv:cond-mat/0403409), while its gaps are usually too narrow, and its spin splittings have had only one test against measurement (Sakano et al., arXiv:1205.3005)."}, "notes": ["The bands, and so the gap, were made self-consistent with spin–orbit coupling, with no atom moved.", "Coordinates of k are in the reciprocal axes of the conventional cell.", "The remaining notes are on the crystal's structure and ground state.", "Without spin–orbit coupling, the gap in r²SCAN+rVV10 of a compound of Pb, Bi or Po can be far wider than the real one, as it is in PbTe and Bi₂Te₃.", "With spin–orbit coupling a gap in r²SCAN+rVV10 is usually too narrow, so it needn't be nearer the real one than the gap without."], "structure": {"cell": {"a": 6.697, "b": 11.622, "c": 6.297, "beta": 110.55}, "sites": [["Bi", "2a", 0, 0, 0], ["In", "2a", 0, 0.3318, 0], ["Cl", "4c", 0.2299, 0.1769, 0.2536], ["Cl", "4c", 0.2297, 0.3342, 0.7562], ["Cl", "4c", 0.24, 0.4852, 0.2495]], "relaxed_in": "r²SCAN+rVV10", "starting_structure": "a calculated one from the Open Quantum Materials Database"}, "values": {"r²SCAN_gap_without_the_coupling_eV": 3.93, "r²SCAN_gap_with_the_coupling_eV": 3.13, "valence_top_at": "near k = (0.21, 0.04, 0.27)", "conduction_bottom_at": "near k = (0.33, 1, −0.25)", "valence_spin_splitting_meV": 10, "conduction_spin_splitting_meV": 210}, "ground_state": {"method": "r²SCAN+rVV10", "program": "dft", "energy_above_hull_meV_per_atom": 17, "magnetic_order": "none"}, "notes_on_the_results": {"notes": ["Without the coupling, neither edge is a threefold level that lies clear of the other bands, so no split-off energy is given.", "Spins at the valence edge: the band's two branches lie 10.0 meV apart. The edge is a valley away from the k-points at which time reversal makes them meet, so it has no linear coefficient.", "Spins at the conduction edge: the band's two branches lie 205 meV apart, with their spins along [1 0 2]. The edge is a valley away from the k-points at which time reversal makes them meet, so it has no linear coefficient. Of such points the band comes nearest to the edge at the zone-boundary point k = (0, 0, 0.5), 104 meV higher, near which its branches part by 2αk, with α of 0.18 eV Å roughly across [1 0 3] and next to nothing along it."]}, "run_times": {"this_property": ["r²SCAN single point, 2 runs (8 atoms): 6 s (36 k-points) and 14 s (180 k-points) on 4 vCPUs (AMD EPYC).", "r²SCAN single point with band energies, 3 runs (8 atoms, 36 k-points): from 9 s (bands at 32 k-points) to 36 s (bands at 98 k-points) on 4 vCPUs, summing to 64 s.", "r²SCAN+SOC single point with band energies (8 atoms, 36 k-points, with a search for the band edges over many further k-points): 22 s on 16 vCPUs (Intel Xeon).", "Together these used 11 vCPU-minutes."]}}